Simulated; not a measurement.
{"title": "C in place of As, by its depth in InAs(110)", "sort": "surface segregation", "process": "epitaxy on InAs from the vapour, or its doping, pretreatment or contamination", "equation": "C (deep) + As (shallow) → C (shallow) + As (deep)", "surface": "InAs(110): unreconstructed, and the face of cleavage rather than the usual one of growth. It is clean.", "series": [{"series": "surface segregation, as the crystal changes (dopant: C; its sublattice: anion sites; face: (110); cover: none)", "what_changes": "the crystal", "here": "InAs"}, {"series": "surface segregation, as the dopant changes (its sublattice: anion sites; crystal: InAs; face: (110); cover: none)", "what_changes": "the dopant", "here": "C"}, {"series": "surface segregation, as the face changes (dopant: C; its sublattice: anion sites; crystal: InAs; cover: none)", "what_changes": "the face", "here": "(110)"}], "method": {"slab": "The slab has 9 atomic layers, and was built at the bulk's r²SCAN+rVV10 lattice constants. Its lowest layer is held, as is the underside's ending of H. The top's reconstruction and cover were chosen, and weren't tested against others. The dopant was relaxed from the lattice's sites. No other form, such as an interstitial, was searched for. For this record DFT relaxed all but the 24 held atoms of the slab's 120 (In₅₄As₅₃CH₁₂), in a periodic cell of 12.90 by 12.17 Å at 90° (1.57 nm²) that is 32.5 Å high.", "dft": "Plane-wave PAW DFT in our DFT code, with a cutoff of 510 eV (around which the plane waves fade out), a 2×2 mesh of k-points shifted from Γ by 0.5 and 0.5 of a step, Gaussian smearing of 0.02 eV and a dipole correction. Structures were converged on r²SCAN+rVV10's own forces, to 0.03 eV/Å unless a doubt says otherwise, by our optimiser, in which a learned potential only chooses the next point. Each energy is then a single point with a search for lower electronic states, magnetic ones included. The values in HSE06-D3(BJ), rev-vdW-DF2, RPBE and ωB97M-V are such single points on r²SCAN+rVV10's structures, and not those methods' own minima or saddles. RPBE has no dispersion term, so can put a state that dispersion binds, as it does a large adsorbed molecule, far too high.", "search": "Each slab was relaxed by DFT from the built lattice, with no search for rebuilt forms, so a lower form may exist.", "warnings": "The optimiser's points go through the program's interface for dynamics, which can warn of a trajectory's energy whenever the search jumps to an unrelated structure. A real change of electronic state at a given structure shows against its single point, and is then listed as a doubt."}, "known_errors": ["This sort of step missed our check against measurements. Against 6 measured segregation enthalpies on Si(001) and Ge(001), r²SCAN+rVV10 was off by 0.29 eV on average (53% of their mean size), and too low in 4. On the same structures the error was 0.30 eV (53%) in HSE06-D3(BJ), 0.26 eV (47%) in rev-vdW-DF2, 0.28 eV (51%) in RPBE. Of 9 differences over 0.3 eV between those cases, r²SCAN+rVV10 had the right sign in 8, and was off by 0.39 eV (72%) on average. The references are all one laboratory's, from growth that may not have reached equilibrium, and no compound was checked.", "On our structures, mostly of non-metals, VASP's single points repeated 133 of r²SCAN+rVV10's barriers to 0.008 eV on average (1% of their mean size), and 159 reaction energies to 0.012 eV (1%). A finer k-mesh moved such values by under 0.01 eV on average (under 1%), and by 0.17 eV at most.", "Segregation energies can depend more on the k-mesh than that average, where the dopant gives a carrier. A dopant can also give its carrier to the surface's own states, and its energy then needn't have levelled off by the deep reference's layer.", "Energies are electronic ones, extrapolated to no smearing, with no zero-point, thermal or entropy terms and no spin–orbit coupling. They hold for this slab and coverage, and the slab's size wasn't varied for this case."], "values": [{"quantity": "segregation energy to the top atomic layer", "definition": "The neutral slab's energy with the C atom there, less that with it in the sixth atomic layer, so it's negative where the shallower site is favoured. There is one C atom to 157 Å² of the face, so neither state is the dilute bulk's.", "eV": {"r²SCAN+rVV10": 0.13, "HSE06-D3(BJ)": -0.16, "rev-vdW-DF2": 0.5, "RPBE": 0.39}, "agreement": "The slab's 3 methods with dispersion disagree on the sign, and span 0.66 eV, or 508% of r²SCAN+rVV10's value. RPBE, without dispersion, has the same sign as r²SCAN+rVV10."}, {"quantity": "segregation energy to the second atomic layer", "definition": "As for the value before, at this site.", "eV": {"r²SCAN+rVV10": -0.05, "HSE06-D3(BJ)": -0.08, "rev-vdW-DF2": 0.0, "RPBE": -0.02}, "agreement": "The slab's 3 methods with dispersion span 0.08 eV."}, {"quantity": "segregation energy to the third atomic layer", "definition": "As for the value before, at this site.", "eV": {"r²SCAN+rVV10": 0.12, "HSE06-D3(BJ)": 0.11, "rev-vdW-DF2": 0.13, "RPBE": 0.15}, "agreement": "The slab's 3 methods with dispersion agree on the sign, and span 0.02 eV, or 17% of r²SCAN+rVV10's value. RPBE, without dispersion, has the same sign as r²SCAN+rVV10."}, {"quantity": "segregation energy to the fourth atomic layer", "definition": "As for the value before, at this site.", "eV": {"r²SCAN+rVV10": -0.02, "HSE06-D3(BJ)": -0.03, "rev-vdW-DF2": -0.02, "RPBE": -0.01}, "agreement": "The slab's 3 methods with dispersion agree on the sign, and span 0.01 eV."}], "notes": ["HSE06-D3(BJ)'s values are less sure, since the program warned of the state “C in the second atomic layer”, the state “C in the third atomic layer”, the state “C in the fourth atomic layer” and the state “C in the sixth atomic layer” (gap may close).", "In HSE06-D3(BJ) the atoms' moments differ much from r²SCAN+rVV10's in the state “C in the sixth atomic layer”."], "states": {"about": "All of these are r²SCAN+rVV10's, unless a key names another method. An atom's number is its place in the cell, and a bonded neighbour is any atom within about 1.3 times the sum of the covalent radii, which at a saddle can be a mere contact. Atoms' moments are Hirshfeld's. A slab's gap and edges are those of the whole thin slab at its k-points, surface states and underside included, so they aren't the material's own. Those points omit Γ, so they can overstate even the slab's gap, and serve only to compare states. The dipole is the whole cell's, and is positive where its positive end is on top.", "each": [{"state": "C in the top atomic layer", "formula": "In₅₄As₅₃CH₁₂", "forms_relaxed_by_dft": 1, "bonded_neighbours_Å": {"C4": "In8 2.17, In7 2.17, In16 2.21"}, "bader_charges_e": {"C4": -1.12}, "moments_muB": {"cell": 1.0, "C4": 0.73}, "gap_eV": {"r²SCAN+rVV10": 1.27, "HSE06-D3(BJ)": 1.65}, "band_edges_from_the_vacuum_eV": {"r²SCAN+rVV10": {"highest_filled": -5.12, "lowest_empty": -3.85}, "HSE06-D3(BJ)": {"highest_filled": -5.25, "lowest_empty": -3.6}}, "dipole_e_Å": 0.21, "positions_Å": "C4 2.15 4.62 24.05; In7 0.14 5.44 24.12; In8 4.16 5.43 24.12; In16 2.15 3.01 22.54"}, {"state": "C in the second atomic layer", "formula": "In₅₄As₅₃CH₁₂", "forms_relaxed_by_dft": 1, "bonded_neighbours_Å": {"C20": "In8 2.19, In32 2.23, In22 2.23, In23 2.23"}, "bader_charges_e": {"C20": -1.35}, "moments_muB": {"cell": 0.75}, "gap_eV": {"r²SCAN+rVV10": 0.03, "HSE06-D3(BJ)": 0.1}, "dipole_e_Å": -0.11, "positions_Å": "In8 4.30 5.93 23.81; C20 4.30 7.53 22.31; In22 2.48 8.79 22.50; In23 6.12 8.79 22.50; In32 4.30 6.24 20.49"}, {"state": "C in the third atomic layer", "formula": "In₅₄As₅₃CH₁₂", "forms_relaxed_by_dft": 1, "bonded_neighbours_Å": {"C28": "In40 2.21, In31 2.23, In32 2.23, In16 2.24"}, "bader_charges_e": {"C28": -1.35}, "gap_eV": {"r²SCAN+rVV10": 0.01, "HSE06-D3(BJ)": 0.08}, "dipole_e_Å": -0.02, "positions_Å": "In16 2.15 3.25 22.12; C28 2.15 4.49 20.25; In31 0.32 5.77 20.24; In32 3.98 5.77 20.24; In40 2.15 3.18 18.47"}, {"state": "C in the fourth atomic layer", "formula": "In₅₄As₅₃CH₁₂", "forms_relaxed_by_dft": 1, "bonded_neighbours_Å": {"C44": "In56 2.22, In32 2.22, In46 2.23, In47 2.23"}, "bader_charges_e": {"C44": -1.35}, "gap_eV": {"r²SCAN+rVV10": 0.0, "HSE06-D3(BJ)": 0.08}, "dipole_e_Å": 0.04, "positions_Å": "In32 4.30 6.22 19.91; C44 4.30 7.51 18.10; In46 2.48 8.79 18.14; In47 6.13 8.79 18.14; In56 4.30 6.22 16.30"}, {"state": "C in the sixth atomic layer", "formula": "In₅₄As₅₃CH₁₂", "forms_relaxed_by_dft": 1, "bonded_neighbours_Å": {"C68": "In56 2.22, In80 2.22, In70 2.23, In71 2.23"}, "bader_charges_e": {"C68": -1.35}, "gap_eV": {"r²SCAN+rVV10": 0.0, "HSE06-D3(BJ)": 0.08}, "dipole_e_Å": 0.2, "positions_Å": "In56 4.30 6.22 15.62; C68 4.30 7.50 13.81; In70 2.48 8.78 13.80; In71 6.13 8.78 13.80; In80 4.30 6.20 12.00"}]}, "run_times": ["r²SCAN+rVV10 relaxation in our DFT code, with the learned potential PET-MAD choosing the steps, 5 runs (120 atoms): 429 to 1,242 s each on 32 vCPUs (AMD EPYC, Intel Xeon).", "r²SCAN+rVV10 single point in our DFT code, with a search for lower electronic states, 5 runs (120 atoms): 220 to 897 s each on 32 vCPUs (AMD EPYC, Intel Xeon).", "rev-vdW-DF2 single point in our DFT code, with a search for lower electronic states, 5 runs (120 atoms): 200 to 1,010 s each on 32 vCPUs (AMD EPYC, Intel Xeon).", "RPBE single point in our DFT code, with a search for lower electronic states, 5 runs (120 atoms): 154 to 332 s each on 32 vCPUs (AMD EPYC, Intel Xeon).", "HSE06-D3(BJ) single point in our DFT code, with a search for lower electronic states, 5 runs (120 atoms): 42 to 48 s each on one H100.", "ωB97M-V single point in our DFT code, with a search for lower electronic states (120 atoms): 167 s on one H100."]}